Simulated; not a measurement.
{"material": "amorphous Zr₇₈Ta₂₂ oxide", "family": "amorphous high-κ oxides", "design": {"base": "Zr", "second": "Ta", "second_percent": 22, "third": null, "third_percent": 0, "fourth": null, "fourth_percent": 0, "nitrogen": 0}, "nominal_atomic_percent": {"O": 67.85, "Ta": 7.07, "Zr": 25.08}, "method": "One cell of this glass, which learned potentials quenched from the melt and DFT then relaxed. One cell's values scatter about the glass's. Springs kept the hot anions from pairing. So fast a quench leaves more disorder than a real glass has, and the composition may really crystallise or unmix. VASP then calculated the cells in r²SCAN+rVV10 at one k-point, without spin. A cell counts as relaxed if no force is over 0.15 eV/Å. A learned potential proposes how the ions follow a strain or a field, and directions in which it slides are pinned. That can leave one cell's modulus a fifth too high. The moduli are Voigt's averages, an upper bound. Neighbours are counted within 1.32 times the cation's usual distance to its three nearest anions, and their means are over the cations. The mean bond length averages each kind of bond's median. The formation energy is from the elements' crystals and molecules, whose runs had their own cutoff and k-meshes, with no correction. The electrons' responses are plain r²SCAN's. The spectrum is of independent electrons on a finer mesh, with the empty bands raised by HSE06's shift. Tauc's line is fitted where α is 30,000 to 200,000 per cm, and no gap is given where it ends well below the cells' lowest transitions. The index is at 633 nm, from ε∞ in a finite field, with that spectrum's dispersion.", "check_against_measurements": {"summary": "Against measurements on dense films and bulk glasses of oxides and oxynitrides, this method's mean error, and its root-mean-square error in a change, were: density 1% low and 5% (45 cases); Young's modulus 18% low and 21% (29 cases); index 1% high and 3% (34 cases); dielectric constant κ 3% low and 37% (76 cases); Tauc gap 13% low and 23% (31 cases, and 1 with no value). Over amorphous materials of all sorts, they were 1% high and 2% for 50 bond lengths, and 1% high and 13% for 53 coordination numbers. No formation energy or thermal conductivity was compared.", "properties": {"density": {"bar": "met", "least_change_taken_as_resolved": "12%"}, "Young's modulus": {"bar": "missed, with an error in a change of 21% (23% among films), against a bar of 11% and 64% for predicting no change", "least_change_taken_as_resolved": "26%"}, "refractive index": {"bar": "missed, with an error in a change of 4.1% among films, against a bar of 3.5% and 19% for predicting no change", "least_change_taken_as_resolved": "7%"}, "dielectric constant κ": {"bar": "missed, with an error in a change of 37% (45% among films), against a bar of 15% and 90% for predicting no change", "least_change_taken_as_resolved": "57%"}, "Tauc gap": {"bar": "missed, with an error in a change of 23%, against a bar of 9% and 39% for predicting no change", "least_change_taken_as_resolved": "26%"}, "mean bond length": {"bar": "missed, with an error in a change of 2.7% among films, against a bar of 2% and 22% for predicting no change", "least_change_taken_as_resolved": "4%"}, "mean coordination number": {"bar": "missed, with an error in a change of 13% (15% among films), against a bar of 10% and 69% for predicting no change", "least_change_taken_as_resolved": "17%"}}}, "known_limit": "In the comparison with measurements, five of nine films with much La or Zr had a calculated κ of 1.6 to 1.8 times the measured one, though two of LaLuO₃ had a third too little. So a rise in κ that comes from adding either may not be real.", "atoms_in_the_cell": {"O": 67, "Ta": 6, "Zr": 26}, "density_g_per_cm3": 6.086, "youngs_modulus_gpa": 112.916, "mean_coordination": 6.344, "mean_bond_length_angstrom": 2.106, "formation_energy_ev_per_atom": -3.519, "static_dielectric_constant": 22.654, "refractive_index": 2.188, "tauc_gap_ev": 4.864, "bulk_modulus_gpa": 119.891, "shear_modulus_gpa": 42.038, "electronic_dielectric_constant": 4.612, "hse06_gap_between_levels_at_gamma_ev": 4.694, "failures": [], "structure_from_the_learned_potential": {"cubic_cell_side_angstrom": 10.758, "positions_angstrom": {"O": [[4.395, 0.843, 1.075], [1.896, 7.374, 2.739], [9.845, 3.741, 6.541], [6.086, 2.948, 2.583], [1.931, 6.047, 5.261], [7.188, 5.685, 6.11], [4.155, 6.736, 6.472], [10.044, 6.429, 6.001], [6.753, 7.027, 9.533], [1.979, 2.279, 1.39], [3.864, 9.377, 6.372], [0.631, 5.305, 8.456], [8.467, 1.142, 6.277], [7.331, 10.323, 8.222], [9.093, 5.35, 9.688], [0.236, 9.997, 7.421], [3.13, 8.766, 0.491], [10.616, 3.152, 10.559], [0.681, 8.387, 4.956], [5.257, 4.086, 0.437], [6.301, 8.997, 4.514], [7.769, 3.759, 8.271], [6.58, 6.305, 3.441], [3.115, 6.341, 8.943], [10.29, 5.796, 1.648], [4.533, 8.878, 8.903], [9.243, 8.05, 8.374], [9.701, 10.754, 2.691], [6.448, 8.09, 6.917], [1.409, 10.235, 2.187], [3.047, 3.358, 9.62], [7.242, 5.475, 1.153], [3.287, 1.639, 7.139], [4.127, 7.334, 3.995], [5.828, 0.696, 6.218], [4.942, 4.211, 4.483], [4.37, 9.523, 2.583], [4.741, 0.978, 3.889], [8.843, 10.24, 10.654], [2.938, 0.392, 9.616], [6.057, 9.745, 0.121], [2.951, 4.268, 6.738], [7.348, 0.645, 4.04], [0.74, 8.182, 10.451], [0.251, 0.543, 0.05], [1.513, 7.688, 7.171], [7.738, 2.97, 10.71], [5.197, 5.029, 8.849], [7.427, 8.616, 2.17], [3.38, 4.585, 2.477], [4.5, 6.521, 1.164], [7.375, 0.921, 1.447], [1.599, 5.227, 0.362], [5.904, 3.049, 6.683], [2.341, 10.209, 4.439], [9.061, 7.719, 0.337], [9.106, 5.793, 3.825], [0.852, 4.484, 3.615], [9.07, 9.163, 5.711], [2.587, 2.212, 4.206], [0.729, 2.267, 8.187], [10.732, 0.756, 4.918], [10.256, 8.311, 2.787], [9.782, 2.592, 2.231], [5.596, 1.94, 9.227], [9.114, 1.64, 8.781], [8.033, 3.323, 4.561]], "Ta": [[0.371, 9.919, 3.747], [2.074, 5.848, 7.411], [3.575, 7.841, 2.144], [10.263, 8.253, 6.874], [8.734, 4.944, 5.52], [4.198, 9.967, 10.356]], "Zr": [[6.371, 10.14, 2.579], [9.811, 3.723, 8.633], [7.676, 8.921, 9.697], [9.155, 1.538, 0.41], [3.522, 5.067, 10.579], [7.056, 4.922, 9.916], [10.46, 9.381, 0.813], [6.097, 2.425, 4.69], [3.002, 0.879, 2.648], [0.642, 3.853, 1.7], [4.297, 3.133, 7.935], [5.97, 2.144, 0.648], [7.188, 9.902, 6.113], [3.767, 0.45, 5.711], [9.109, 1.577, 3.907], [8.302, 6.819, 2.127], [7.172, 1.76, 7.906], [10.362, 1.016, 7.081], [0.312, 6.512, 3.839], [2.857, 4.195, 4.397], [10.67, 6.404, 10.452], [2.746, 8.136, 5.393], [5.861, 7.102, 5.15], [5.469, 4.872, 2.461], [5.139, 7.123, 8.241], [1.612, 1.81, 10.007]]}}, "structure_relaxed_by_dft": {"cubic_cell_side_angstrom": 10.731, "positions_angstrom": {"O": [[4.378, 0.841, 1.081], [1.875, 7.361, 2.747], [9.833, 3.682, 6.515], [6.068, 2.939, 2.58], [1.92, 6.031, 5.252], [7.15, 5.661, 6.099], [4.114, 6.699, 6.461], [10.013, 6.402, 6.006], [6.732, 7.004, 9.519], [1.967, 2.268, 1.396], [3.871, 9.326, 6.348], [0.633, 5.305, 8.44], [8.438, 1.142, 6.256], [7.324, 10.284, 8.197], [9.071, 5.339, 9.671], [0.244, 10.0, 7.377], [3.134, 8.755, 0.462], [10.595, 3.147, 10.533], [0.669, 8.354, 4.957], [5.249, 4.066, 0.433], [6.285, 8.968, 4.49], [7.76, 3.761, 8.225], [6.581, 6.301, 3.426], [3.113, 6.343, 8.938], [10.271, 5.791, 1.65], [4.573, 8.866, 8.869], [9.243, 8.024, 8.375], [9.663, 10.72, 2.676], [6.429, 8.054, 6.889], [1.392, 10.184, 2.191], [3.041, 3.344, 9.616], [7.239, 5.438, 1.156], [3.274, 1.633, 7.108], [4.112, 7.296, 3.968], [5.814, 0.682, 6.218], [4.938, 4.228, 4.475], [4.329, 9.502, 2.588], [4.731, 0.962, 3.878], [8.817, 10.225, 10.633], [2.934, 0.406, 9.561], [6.051, 9.783, 0.128], [2.942, 4.248, 6.719], [7.317, 0.64, 4.043], [0.754, 8.181, 10.427], [0.254, 0.535, 0.067], [1.512, 7.68, 7.159], [7.713, 2.954, 10.652], [5.181, 4.999, 8.822], [7.38, 8.593, 2.123], [3.372, 4.583, 2.45], [4.506, 6.516, 1.149], [7.377, 0.938, 1.471], [1.589, 5.219, 0.351], [5.878, 3.03, 6.668], [2.314, 10.178, 4.443], [9.045, 7.706, 0.335], [9.075, 5.751, 3.83], [0.854, 4.468, 3.615], [9.061, 9.13, 5.679], [2.602, 2.213, 4.196], [0.742, 2.28, 8.177], [10.696, 0.766, 4.885], [10.19, 8.282, 2.802], [9.754, 2.598, 2.219], [5.572, 1.901, 9.207], [9.102, 1.633, 8.763], [7.998, 3.317, 4.548]], "Ta": [[0.352, 9.884, 3.76], [2.091, 5.84, 7.388], [3.549, 7.828, 2.12], [10.259, 8.241, 6.871], [8.707, 4.918, 5.532], [4.198, 9.97, 10.303]], "Zr": [[6.342, 10.12, 2.581], [9.8, 3.721, 8.616], [7.65, 8.902, 9.695], [9.133, 1.534, 0.41], [3.515, 5.059, 10.563], [7.045, 4.909, 9.885], [10.428, 9.363, 0.829], [6.078, 2.42, 4.677], [2.977, 0.874, 2.641], [0.622, 3.865, 1.694], [4.283, 3.113, 7.924], [5.958, 2.132, 0.648], [7.181, 9.872, 6.09], [3.77, 0.428, 5.696], [9.072, 1.58, 3.878], [8.281, 6.804, 2.131], [7.16, 1.741, 7.894], [10.345, 1.055, 7.048], [0.296, 6.486, 3.838], [2.859, 4.197, 4.392], [10.656, 6.406, 10.403], [2.735, 8.107, 5.361], [5.836, 7.074, 5.131], [5.464, 4.871, 2.447], [5.13, 7.092, 8.218], [1.605, 1.809, 9.996]]}}, "run_times": ["melt and quench on the learned potential PET-MAD-S 1.6 (with VASP's single points, to correct its pressure), 6 runs (96 to 103 atoms): 7,500 to 8,504 s each on 4 vCPUs (AMD EPYC).", "r²SCAN+rVV10 relaxation in VASP, 6 runs (96 to 103 atoms): 340 to 1,316 s each on 16 vCPUs (AMD EPYC, Intel Xeon).", "r²SCAN response to a field in VASP, 4 runs (96 to 103 atoms): 959 to 1,357 s each on 16 vCPUs (Intel Xeon).", "r²SCAN+rVV10 force constants in VASP, 4 runs (96 to 103 atoms): 494 to 808 s each on 16 vCPUs (AMD EPYC).", "r²SCAN+rVV10 elastic constants in VASP, 6 runs (96 to 103 atoms): 800 to 1,201 s each on 16 vCPUs (AMD EPYC, Intel Xeon).", "HSE06 levels in VASP, 4 runs (96 to 103 atoms): 168 to 245 s each on 16 vCPUs (Intel Xeon).", "r²SCAN optical spectrum in VASP, 4 runs (96 to 103 atoms): 633 to 1,052 s each on 16 vCPUs (AMD EPYC, Intel Xeon)."]}